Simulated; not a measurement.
{"formula": "InSb", "space_group": "F-43m", "property": "the optical frequencies, with the atoms that move in each", "method": {"name": "lattice dynamics at Γ, starting from the crystal as relaxed in RPBE", "program": "our DFT code", "run_in": "RPBE", "as_run": ["Our DFT code calculated the vibrations at Γ by perturbation theory in RPBE, for the relaxed crystal."], "in_general": "The harmonic frequencies at the zone centre of the primitive cell are calculated in the ground state's own method and magnetic order, for a metal or an insulator. They leave out the longitudinal shift, anharmonicity and the rest of the zone, so they can't show that a crystal is stable. Against 15 or more crystals' measurements, r²SCAN's and HSE06's highest frequency was typically 2 or 3% off, more if soft. Our DFT code gives the force constants, or VASP the forces on displaced atoms, from which our own scripts take them. The scripts impose the crystal's symmetry and the acoustic sum rule, and find the modes."}, "notes": ["Our DFT code calculated the vibrations at Γ by perturbation theory in RPBE, for the relaxed crystal."], "structure": {"cell": {"a": 6.717}, "sites": [["In", "4a", 0, 0, 0], ["Sb", "4c", 0.25, 0.25, 0.25]], "relaxed_in": "RPBE", "starting_structure": "a measured one from the Crystallography Open Database"}, "values": {"lowest_optical_vibration_at_Γ_in_cm⁻¹": 158, "highest_vibration_at_Γ_without_the_longitudinal_shift_in_cm⁻¹": 158}, "notes_on_the_results": {"notes": ["Optical vibrations at Γ in cm⁻¹: 158 (×3). Its kinetic energy is 51% In and 49% Sb.", "Each element's frequency in cm⁻¹, if one of its atoms moved in every primitive cell, all in step, with the other atoms held, as a root mean square over sites and directions: In 114 and Sb 110. The root mean square of all the frequencies at Γ, with the three acoustic ones as zero, is 112 cm⁻¹."]}, "run_times": {"this_calculation": ["Our DFT code, RPBE DFPT Γ-point phonons with their ground state (2 atoms, 14×14×14 k-mesh): 30 s on 4 vCPUs (Intel Xeon)."]}}